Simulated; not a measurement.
{"material": "amorphous Mg₁O₀.₇₃N₀.₁₈ on Si", "family": "amorphous insulators on silicon, germanium and other cubic channels", "design": {"channel": "Si", "host": "Mg", "guest": null, "share": 0.2, "nitrogen": 0.2}, "what": "one periodic stack of amorphous Mg₁O₀.₇₃N₀.₁₈ and Si(001), with two interfaces", "formula": "Mg80N18O69Si88", "method": "A stack is periodic, with two abrupt interfaces on Si(001), and has no native oxide, interlayer, hydrogen or fixed charge. The insulator has just enough extra anions to take the electrons of the faces' cut bonds. The insulator was melted and quenched between the faces by the learned potential PET-MAD, with every mass set to 25 u, under restraints that keep the channel whole, its back bonds free of anions, the anions apart and the film unpolarised. Then r²SCAN relaxed it for up to about eight steps at one k-point, with the channel's inner planes held, and lined up the two sides by the potentials at their atoms. The insulator's edges are medians over 6 cells of the glass alone, which PET-MAD quenched and r²SCAN relaxed. They are from PBE0 with 1/ε∞ of exact exchange, in one snapshot of PET-MAD's zero-point and 300 K vibrations. The channel's edges are HSE06's at r²SCAN's lattice, with the valence edge raised as spin–orbit coupling raises r²SCAN's. The code is our DFT code, but for the channel's lattice and spin–orbit shift and the glass's ε∞, which are VASP's.", "check_against_measurements": {"summary": "This method failed its check, against internal photoemission from one group on 12 channels and photoemission from seven groups on silicon. Between channels, a change in the insulator's conduction edge over the channel's valence edge was 0.68 eV off (root mean square), where 0.5 was allowed and predicting no change gives 0.70. A change of insulator was 0.69 eV off for electrons, against 0.64, and 0.87 for holes, against 0.92. Without silica, both were about twice as far off as predicting no change. Against internal photoemission, the conduction edges of insulators other than silica lay 0.5 eV too low on silicon, on average, and 0.5 eV too high on germanium. Barriers for holes were 0.7 eV too high on average, and Al₂O₃'s and HfO₂'s on silicon 0.9 to 2.3 eV too high. Nine of the alloy channels weren't compared, SiGe among them. The channel's gap, which the barrier for electrons subtracts, is unchecked, as are the density, the permittivity and the bonds.", "properties": {}}, "caveats": ["The potential feels no long-range field, and it sets where the ions near the interface end up, and so the interface's dipole. Melting eight pairs again in r²SCAN moved their mean barriers by up to 0.7 eV, and the standard errors leave that out.", "A stack has a gap if r²SCAN gives it over 0.3 eV at its one k-point. The others are averaged in, and the mean is unsound if they are the majority.", "By our own rule, a cell is partly crystallised if its cations' strongest Bragg peak is over half a perfect crystal's. Glassy ones have 0.15 to 0.4 of it, and some lie between.", "The hybrid's gaps of these glasses can miss those of real films by about 2 eV either way. Silica's is 9.9 eV against a measured 8.9 (Afanas'ev and Stesmans, 2000)."], "against_photoemission": "This very pair wasn't compared. In the check's MgO on Si, the insulator's conduction edge over the channel's valence edge is 0.80 eV below one group's measured value, and the barrier for holes is 0.31 eV above what follows from that group's gap of the insulator. Nitrogen moves the valence edge, and this design may miss by another amount.", "this_stack": {"electron_barrier_ev": 0.429, "hole_barrier_ev": 2.273, "r2scan_gap_at_one_k_point_ev": 1.07}, "mean_of_all_stacks": {"electron_barrier_ev": 0.658, "hole_barrier_ev": 2.044, "percent_with_a_gap": 90.0}, "partly_crystallised": false, "strongest_bragg_peak_of_the_cations": 0.266, "mean_atom_of_the_channel_faces": {"bonds_to_insulator_anions": 2.0, "bonds_to_insulator_cations": 0.438, "bonds_along_the_face": 0.0, "share_with_under_four_bonds": 0.0}, "largest_force_left_ev_angstrom": 0.063, "quench_ps": 14.4, "structure_from_learned_potential": {"lattice_angstrom": [[10.88, 0.0, 0.0], [0.0, 10.88, 0.0], [0.0, 0.0, 32.264]], "sites_fractional": [["Si", 0.0086, 0.0102, 0.4262], ["Si", 0.2137, 0.2316, 0.4288], ["Si", 0.9723, 0.4866, 0.4275], ["Si", 0.2667, 0.7602, 0.415], ["Si", 0.4646, 0.9742, 0.4233], ["Si", 0.7655, 0.2607, 0.4216], ["Si", 0.5121, 0.5209, 0.4151], ["Si", 0.7091, 0.745, 0.4217], ["Si", 0.121, 0.3809, 0.384], ["Si", 0.3598, 0.1254, 0.3835], ["Si", 0.1196, 0.8766, 0.3805], ["Si", 0.37, 0.6217, 0.3737], ["Si", 0.6255, 0.3727, 0.379], ["Si", 0.8713, 0.1174, 0.3799], ["Si", 0.6134, 0.8851, 0.3783], ["Si", 0.8662, 0.6308, 0.3848], ["Si", 0.9998, 0.2502, 0.3393], ["Si", 0.2463, 0.0003, 0.3378], ["Si", 0.9944, 0.7486, 0.3396], ["Si", 0.2438, 0.4925, 0.3368], ["Si", 0.4936, 0.2453, 0.3396], ["Si", 0.7476, 0.9987, 0.337], ["Si", 0.5, 0.7509, 0.3357], ["Si", 0.7512, 0.5021, 0.3381], ["Si", 0.125, 0.125, 0.2951], ["Si", 0.375, 0.375, 0.2951], ["Si", 0.125, 0.625, 0.2951], ["Si", 0.375, 0.875, 0.2951], ["Si", 0.625, 0.125, 0.2951], ["Si", 0.875, 0.375, 0.2951], ["Si", 0.625, 0.625, 0.2951], ["Si", 0.875, 0.875, 0.2951], ["Si", 0.0, 0.0, 0.2529], ["Si", 0.25, 0.25, 0.2529], ["Si", 0.0, 0.5, 0.2529], ["Si", 0.25, 0.75, 0.2529], ["Si", 0.5, 0.0, 0.2529], ["Si", 0.75, 0.25, 0.2529], ["Si", 0.5, 0.5, 0.2529], ["Si", 0.75, 0.75, 0.2529], ["Si", 0.125, 0.375, 0.2108], ["Si", 0.375, 0.125, 0.2108], ["Si", 0.125, 0.875, 0.2108], ["Si", 0.375, 0.625, 0.2108], ["Si", 0.625, 0.375, 0.2108], ["Si", 0.875, 0.125, 0.2108], ["Si", 0.625, 0.875, 0.2108], ["Si", 0.875, 0.625, 0.2108], ["Si", 0.0, 0.25, 0.1686], ["Si", 0.25, 0.0, 0.1686], ["Si", 0.0, 0.75, 0.1686], ["Si", 0.25, 0.5, 0.1686], ["Si", 0.5, 0.25, 0.1686], ["Si", 0.75, 0.0, 0.1686], ["Si", 0.5, 0.75, 0.1686], ["Si", 0.75, 0.5, 0.1686], ["Si", 0.125, 0.125, 0.1265], ["Si", 0.375, 0.375, 0.1265], ["Si", 0.125, 0.625, 0.1265], ["Si", 0.375, 0.875, 0.1265], ["Si", 0.625, 0.125, 0.1265], ["Si", 0.875, 0.375, 0.1265], ["Si", 0.625, 0.625, 0.1265], ["Si", 0.875, 0.875, 0.1265], ["Si", 0.9979, 0.0034, 0.084], ["Si", 0.2492, 0.2535, 0.0844], ["Si", 0.9991, 0.499, 0.0824], ["Si", 0.2533, 0.7497, 0.0839], ["Si", 0.5019, 0.9981, 0.085], ["Si", 0.7487, 0.2575, 0.0839], ["Si", 0.4968, 0.5019, 0.083], ["Si", 0.7554, 0.7457, 0.0848], ["Si", 0.1348, 0.3829, 0.0398], ["Si", 0.379, 0.1294, 0.0449], ["Si", 0.1301, 0.8806, 0.0436], ["Si", 0.3796, 0.6317, 0.039], ["Si", 0.6256, 0.3833, 0.0405], ["Si", 0.8779, 0.137, 0.042], ["Si", 0.635, 0.8745, 0.0448], ["Si", 0.8703, 0.6214, 0.0393], ["Si", 0.0278, 0.2385, 0.0002], ["Si", 0.2406, 0.0228, 0.0023], ["Si", 0.0229, 0.7358, 0.0049], ["Si", 0.2414, 0.5248, 0.9942], ["Si", 0.5218, 0.232, 0.0016], ["Si", 0.7352, 0.023, 0.0036], ["Si", 0.5232, 0.7495, 0.9998], ["Si", 0.7119, 0.5333, 0.9944], ["Mg", 0.7899, 0.617, 0.5954], ["Mg", 0.7596, 0.2456, 0.6319], ["Mg", 0.0964, 0.3869, 0.9112], ["Mg", 0.8219, 0.3233, 0.8476], ["O", 0.3758, 0.0446, 0.6028], ["O", 0.7873, 0.7912, 0.7969], ["Mg", 0.6354, 0.402, 0.5628], ["Mg", 0.21, 0.6202, 0.6533], ["O", 0.483, 0.8385, 0.9598], ["Mg", 0.937, 0.206, 0.766], ["O", 0.1298, 0.6319, 0.9934], ["N", 0.5017, 0.7227, 0.8711], ["O", 0.8021, 0.5797, 0.7453], ["O", 0.0897, 0.7478, 0.6337], ["O", 0.2935, 0.5162, 0.7416], ["O", 0.7385, 0.2581, 0.5728], ["O", 0.7425, 0.2351, 0.8938], ["O", 0.7142, 0.7927, 0.4702], ["Mg", 0.439, 0.7557, 0.6672], ["Mg", 0.2605, 0.3911, 0.6185], ["Mg", 0.3663, 0.1183, 0.8618], ["Mg", 0.4168, 0.2205, 0.5817], ["Mg", 0.9811, 0.2679, 0.6804], ["Mg", 0.1522, 0.6957, 0.8346], ["Mg", 0.6458, 0.1827, 0.7951], ["Mg", 0.3196, 0.906, 0.5661], ["Mg", 0.3744, 0.3918, 0.5002], ["O", 0.2526, 0.783, 0.7917], ["Mg", 0.5759, 0.6301, 0.4941], ["Mg", 0.8441, 0.7202, 0.8479], ["N", 0.1253, 0.447, 0.658], ["O", 0.8264, 0.3749, 0.6757], ["O", 0.2332, 0.2538, 0.581], ["O", 0.6063, 0.1005, 0.996], ["Mg", 0.5019, 0.4903, 0.6412], ["Mg", 0.1618, 0.9595, 0.7973], ["Mg", 0.1481, 0.2207, 0.8415], ["O", 0.0159, 0.2178, 0.5266], ["Mg", 0.7254, 0.5269, 0.692], ["Mg", 0.0469, 0.7937, 0.5761], ["O", 0.209, 0.6961, 0.4561], ["N", 0.5054, 0.2728, 0.5279], ["Mg", 0.3657, 0.5909, 0.8932], ["N", 0.4879, 0.9996, 0.8868], ["O", 0.8895, 0.3581, 0.4321], ["O", 0.3296, 0.2438, 0.7098], ["Mg", 0.9296, 0.2147, 0.4756], ["Mg", 0.8643, 0.5642, 0.5222], ["O", 0.0931, 0.9811, 0.5796], ["Mg", 0.14, 0.6081, 0.5006], ["Mg", 0.628, 0.3549, 0.9224], ["O", 0.9678, 0.9764, 0.475], ["Mg", 0.166, 0.3155, 0.5289], ["O", 0.2018, 0.0433, 0.8508], ["Mg", 0.6199, 0.3601, 0.4829], ["Mg", 0.6886, 0.7728, 0.669], ["Mg", 0.5135, 0.9981, 0.6394], ["Mg", 0.313, 0.6281, 0.5607], ["O", 0.9994, 0.0467, 0.7845], ["O", 0.0022, 0.8255, 0.8406], ["O", 0.7884, 0.754, 0.9041], ["O", 0.2334, 0.2524, 0.8977], ["O", 0.1349, 0.0363, 0.6675], ["N", 0.0272, 0.811, 0.722], ["O", 0.2758, 0.3018, 0.8065], ["O", 0.0008, 0.0223, 0.9114], ["Mg", 0.6707, 0.1521, 0.5267], ["Mg", 0.1023, 0.0455, 0.5212], ["N", 0.4897, 0.2522, 0.9517], ["N", 0.052, 0.5776, 0.7894], ["Mg", 0.558, 0.9848, 0.7351], ["Mg", 0.4767, 0.5258, 0.7357], ["O", 0.2965, 0.5562, 0.8377], ["Mg", 0.4921, 0.2551, 0.6835], ["Mg", 0.7193, 0.4871, 0.7904], ["Mg", 0.7165, 0.2758, 0.7202], ["O", 0.9986, 0.2689, 0.9508], ["Mg", 0.8744, 0.1493, 0.9251], ["O", 0.511, 0.8419, 0.7785], ["Mg", 0.9544, 0.4877, 0.6385], ["O", 0.8527, 0.9176, 0.6406], ["N", 0.7854, 0.3098, 0.782], ["O", 0.7566, 0.4611, 0.9519], ["O", 0.4347, 0.3293, 0.6294], ["N", 0.6206, 0.6479, 0.9769], ["Mg", 0.9778, 0.4993, 0.8415], ["O", 0.0059, 0.3235, 0.8544], ["O", 0.0868, 0.1395, 0.4382], ["Mg", 0.5765, 0.8897, 0.5053], ["O", 0.6277, 0.5405, 0.6017], ["Mg", 0.4109, 0.6907, 0.8134], ["O", 0.9988, 0.7762, 0.9571], ["Mg", 0.8384, 0.8728, 0.5067], ["O", 0.4264, 0.9535, 0.6928], ["Mg", 0.2042, 0.1, 0.6095], ["O", 0.9396, 0.2013, 0.6245], ["O", 0.2782, 0.9928, 0.515], ["O", 0.7037, 0.0324, 0.826], ["O", 0.1914, 0.7487, 0.5414], ["N", 0.3723, 0.6177, 0.6211], ["Mg", 0.6602, 0.7544, 0.7546], ["Mg", 0.9826, 0.0296, 0.6253], ["Mg", 0.9462, 0.4609, 0.7508], ["O", 0.2862, 0.004, 0.9538], ["Mg", 0.8881, 0.884, 0.9297], ["Mg", 0.6193, 0.1198, 0.8726], ["O", 0.2199, 0.7667, 0.8924], ["N", 0.2649, 0.2642, 0.476], ["Mg", 0.5283, 0.6963, 0.588], ["Mg", 0.6004, 0.5671, 0.8573], ["Mg", 0.1253, 0.6585, 0.9301], ["Mg", 0.9406, 0.7692, 0.6668], ["Mg", 0.1754, 0.6772, 0.7453], ["O", 0.5726, 0.6623, 0.703], ["O", 0.6088, 0.6316, 0.4301], ["Mg", 0.5697, 0.8928, 0.8377], ["O", 0.492, 0.4434, 0.8874], ["O", 0.6362, 0.1395, 0.66], ["O", 0.4994, 0.217, 0.8303], ["Mg", 0.3824, 0.8517, 0.9034], ["Mg", 0.7452, 0.8819, 0.5882], ["O", 0.8229, 0.6404, 0.6552], ["O", 0.5379, 0.5322, 0.7963], ["Mg", 0.9162, 0.2912, 0.5711], ["O", 0.131, 0.1271, 0.9917], ["O", 0.244, 0.4851, 0.5304], ["Mg", 0.3631, 0.3522, 0.9249], ["N", 0.259, 0.5004, 0.9423], ["O", 0.6999, 0.8921, 0.7152], ["N", 0.7862, 0.5245, 0.851], ["N", 0.8669, 0.746, 0.5542], ["Mg", 0.2083, 0.3795, 0.7107], ["O", 0.5155, 0.025, 0.4685], ["O", 0.7087, 0.9755, 0.5363], ["Mg", 0.3061, 0.817, 0.493], ["O", 0.2858, 0.0305, 0.7597], ["O", 0.8788, 0.1303, 0.7106], ["O", 0.0178, 0.5518, 0.8984], ["Mg", 0.2845, 0.0753, 0.7011], ["O", 0.0493, 0.3196, 0.7365], ["Mg", 0.3874, 0.1308, 0.4955], ["O", 0.6927, 0.5027, 0.5134], ["Mg", 0.9256, 0.7137, 0.7646], ["Mg", 0.3515, 0.8632, 0.747], ["O", 0.5793, 0.4108, 0.6995], ["O", 0.9027, 0.4763, 0.5789], ["O", 0.5616, 0.1646, 0.7428], ["Mg", 0.8651, 0.951, 0.8121], ["N", 0.7385, 0.2193, 0.4707], ["N", 0.5874, 0.8353, 0.623], ["Mg", 0.3759, 0.1938, 0.7688], ["Mg", 0.1503, 0.1181, 0.9285], ["Mg", 0.2096, 0.4658, 0.7933], ["O", 0.4826, 0.4765, 0.4629], ["Mg", 0.6161, 0.7558, 0.9221], ["Mg", 0.9947, 0.9933, 0.7257], ["Mg", 0.1076, 0.9123, 0.88], ["N", 0.4609, 0.7478, 0.5297], ["N", 0.3729, 0.856, 0.4349], ["O", 0.9907, 0.5318, 0.4765], ["Mg", 0.8409, 0.5713, 0.9127], ["O", 0.7874, 0.0065, 0.9566], ["Mg", 0.4255, 0.3911, 0.8314], ["Mg", 0.7636, 0.0223, 0.681], ["O", 0.2834, 0.748, 0.7], ["Mg", 0.1582, 0.8548, 0.6771], ["Mg", 0.4753, 0.0447, 0.9479]]}, "structure_after_r2scan": {"lattice_angstrom": [[10.88, 0.0, 0.0], [0.0, 10.88, 0.0], [0.0, 0.0, 32.264]], "sites_fractional": [["Si", 0.0147, 0.0101, 0.4245], ["Si", 0.2193, 0.2314, 0.428], ["Si", 0.9781, 0.485, 0.4261], ["Si", 0.2739, 0.7612, 0.4151], ["Si", 0.4736, 0.9746, 0.423], ["Si", 0.771, 0.2597, 0.42], ["Si", 0.5177, 0.5195, 0.414], ["Si", 0.7157, 0.7423, 0.42], ["Si", 0.1256, 0.3803, 0.3837], ["Si", 0.3646, 0.1252, 0.3841], ["Si", 0.1254, 0.8752, 0.3802], ["Si", 0.3732, 0.6205, 0.3739], ["Si", 0.6291, 0.3711, 0.3782], ["Si", 0.8754, 0.117, 0.3789], ["Si", 0.6186, 0.8847, 0.378], ["Si", 0.872, 0.63, 0.384], ["Si", 0.0024, 0.2512, 0.3387], ["Si", 0.2493, 0.0018, 0.3377], ["Si", 0.9979, 0.7501, 0.3389], ["Si", 0.2457, 0.4939, 0.3363], ["Si", 0.4944, 0.2455, 0.3391], ["Si", 0.7496, 0.9991, 0.3362], ["Si", 0.5015, 0.7514, 0.3357], ["Si", 0.7531, 0.5031, 0.3377], ["Si", 0.125, 0.125, 0.2951], ["Si", 0.375, 0.375, 0.2951], ["Si", 0.125, 0.625, 0.2951], ["Si", 0.375, 0.875, 0.2951], ["Si", 0.625, 0.125, 0.2951], ["Si", 0.875, 0.375, 0.2951], ["Si", 0.625, 0.625, 0.2951], ["Si", 0.875, 0.875, 0.2951], ["Si", 0.0, 0.0, 0.2529], ["Si", 0.25, 0.25, 0.2529], ["Si", 0.0, 0.5, 0.2529], ["Si", 0.25, 0.75, 0.2529], ["Si", 0.5, 0.0, 0.2529], ["Si", 0.75, 0.25, 0.2529], ["Si", 0.5, 0.5, 0.2529], ["Si", 0.75, 0.75, 0.2529], ["Si", 0.125, 0.375, 0.2108], ["Si", 0.375, 0.125, 0.2108], ["Si", 0.125, 0.875, 0.2108], ["Si", 0.375, 0.625, 0.2108], ["Si", 0.625, 0.375, 0.2108], ["Si", 0.875, 0.125, 0.2108], ["Si", 0.625, 0.875, 0.2108], ["Si", 0.875, 0.625, 0.2108], ["Si", 0.0, 0.25, 0.1686], ["Si", 0.25, 0.0, 0.1686], ["Si", 0.0, 0.75, 0.1686], ["Si", 0.25, 0.5, 0.1686], ["Si", 0.5, 0.25, 0.1686], ["Si", 0.75, 0.0, 0.1686], ["Si", 0.5, 0.75, 0.1686], ["Si", 0.75, 0.5, 0.1686], ["Si", 0.125, 0.125, 0.1265], ["Si", 0.375, 0.375, 0.1265], ["Si", 0.125, 0.625, 0.1265], ["Si", 0.375, 0.875, 0.1265], ["Si", 0.625, 0.125, 0.1265], ["Si", 0.875, 0.375, 0.1265], ["Si", 0.625, 0.625, 0.1265], ["Si", 0.875, 0.875, 0.1265], ["Si", 0.9985, 0.0019, 0.0842], ["Si", 0.2496, 0.2517, 0.0843], ["Si", 0.9991, 0.4989, 0.0824], ["Si", 0.2533, 0.748, 0.084], ["Si", 0.503, 0.9969, 0.0852], ["Si", 0.749, 0.2558, 0.0839], ["Si", 0.4971, 0.5011, 0.0829], ["Si", 0.7554, 0.7446, 0.0847], ["Si", 0.1336, 0.3808, 0.0398], ["Si", 0.3787, 0.1257, 0.0446], ["Si", 0.1273, 0.876, 0.0436], ["Si", 0.3777, 0.6288, 0.0386], ["Si", 0.6235, 0.3788, 0.0402], ["Si", 0.8756, 0.1323, 0.042], ["Si", 0.6328, 0.8709, 0.0446], ["Si", 0.8682, 0.6182, 0.0386], ["Si", 0.0255, 0.2347, 0.0012], ["Si", 0.2377, 0.0184, 0.0031], ["Si", 0.0215, 0.7313, 0.0042], ["Si", 0.2399, 0.5207, 0.9938], ["Si", 0.5214, 0.2259, 0.001], ["Si", 0.7345, 0.0166, 0.0032], ["Si", 0.5218, 0.7451, 0.9996], ["Si", 0.71, 0.5272, 0.9943], ["Mg", 0.8009, 0.6058, 0.5944], ["Mg", 0.7623, 0.2409, 0.6296], ["Mg", 0.0953, 0.3801, 0.9123], ["Mg", 0.8246, 0.3116, 0.8476], ["O", 0.3752, 0.0455, 0.6007], ["O", 0.7961, 0.7804, 0.7945], ["Mg", 0.6412, 0.3961, 0.5605], ["Mg", 0.2177, 0.628, 0.6513], ["O", 0.4812, 0.8327, 0.9592], ["Mg", 0.9382, 0.1809, 0.7633], ["O", 0.1291, 0.628, 0.9925], ["N", 0.5016, 0.7149, 0.8701], ["O", 0.8047, 0.5573, 0.7451], ["O", 0.1011, 0.7593, 0.6322], ["O", 0.2964, 0.5095, 0.7413], ["O", 0.745, 0.2525, 0.5706], ["O", 0.7414, 0.2267, 0.8938], ["O", 0.7247, 0.7885, 0.4686], ["Mg", 0.4432, 0.7558, 0.667], ["Mg", 0.2695, 0.4012, 0.6151], ["Mg", 0.3635, 0.1096, 0.8596], ["Mg", 0.4209, 0.2198, 0.5798], ["Mg", 0.9785, 0.236, 0.6807], ["Mg", 0.1508, 0.6883, 0.8341], ["Mg", 0.6512, 0.1677, 0.7953], ["Mg", 0.2841, 0.9158, 0.5664], ["Mg", 0.3808, 0.3915, 0.4996], ["O", 0.2508, 0.7758, 0.7905], ["Mg", 0.5876, 0.6232, 0.4927], ["Mg", 0.8408, 0.7041, 0.8468], ["N", 0.1386, 0.4544, 0.6563], ["O", 0.8323, 0.3581, 0.6743], ["O", 0.2385, 0.2605, 0.5788], ["O", 0.6079, 0.0967, 0.9952], ["Mg", 0.509, 0.4908, 0.6392], ["Mg", 0.1563, 0.9562, 0.7918], ["Mg", 0.1497, 0.2164, 0.8421], ["O", 0.0224, 0.2169, 0.5243], ["Mg", 0.7344, 0.5099, 0.6915], ["Mg", 0.0515, 0.7884, 0.5743], ["O", 0.2178, 0.6999, 0.4569], ["N", 0.5118, 0.2701, 0.5263], ["Mg", 0.365, 0.5824, 0.8929], ["N", 0.4816, 0.9925, 0.8863], ["O", 0.8938, 0.3576, 0.4311], ["O", 0.3362, 0.2396, 0.7082], ["Mg", 0.9354, 0.2134, 0.4736], ["Mg", 0.8734, 0.5563, 0.5208], ["O", 0.1054, 0.9817, 0.5759], ["Mg", 0.1482, 0.61, 0.5002], ["Mg", 0.6273, 0.3472, 0.9224], ["O", 0.9748, 0.9728, 0.4731], ["Mg", 0.1692, 0.3203, 0.5271], ["O", 0.1982, 0.0374, 0.8462], ["Mg", 0.626, 0.3544, 0.4806], ["Mg", 0.6973, 0.759, 0.6691], ["Mg", 0.5132, 0.9932, 0.6355], ["Mg", 0.3284, 0.6328, 0.5587], ["O", 0.9815, 0.0193, 0.7836], ["O", 0.9964, 0.8108, 0.8455], ["O", 0.7844, 0.7437, 0.9027], ["O", 0.2318, 0.2436, 0.898], ["O", 0.1479, 0.0377, 0.6626], ["N", 0.02, 0.7916, 0.7211], ["O", 0.2789, 0.2926, 0.8063], ["O", 0.9993, 0.0178, 0.9095], ["Mg", 0.6776, 0.1455, 0.5244], ["Mg", 0.1096, 0.0492, 0.5163], ["N", 0.4893, 0.2436, 0.9507], ["N", 0.0531, 0.5616, 0.7894], ["Mg", 0.5676, 0.9751, 0.7328], ["Mg", 0.4799, 0.5179, 0.7345], ["O", 0.2959, 0.5492, 0.8375], ["Mg", 0.4948, 0.2537, 0.68], ["Mg", 0.7186, 0.4688, 0.7898], ["Mg", 0.7211, 0.2534, 0.7191], ["O", 0.9971, 0.2618, 0.9513], ["Mg", 0.8721, 0.142, 0.9259], ["O", 0.5157, 0.8366, 0.7773], ["Mg", 0.9628, 0.4688, 0.6389], ["O", 0.8652, 0.9057, 0.6377], ["N", 0.7929, 0.2938, 0.7816], ["O", 0.7535, 0.455, 0.9515], ["O", 0.4406, 0.3311, 0.6267], ["N", 0.6177, 0.6414, 0.977], ["Mg", 0.9795, 0.489, 0.8422], ["O", 0.0069, 0.315, 0.8558], ["O", 0.0934, 0.1381, 0.438], ["Mg", 0.587, 0.8831, 0.5042], ["O", 0.6356, 0.5365, 0.5993], ["Mg", 0.4079, 0.6816, 0.8131], ["O", 0.997, 0.7715, 0.9563], ["Mg", 0.8487, 0.867, 0.5049], ["O", 0.4366, 0.9464, 0.6909], ["Mg", 0.207, 0.1119, 0.6088], ["O", 0.9428, 0.1865, 0.6229], ["O", 0.2834, 0.9931, 0.5121], ["O", 0.7039, 0.0181, 0.8287], ["O", 0.2016, 0.7513, 0.5416], ["N", 0.3825, 0.6211, 0.6201], ["Mg", 0.663, 0.7451, 0.7548], ["Mg", 0.9973, 0.0163, 0.624], ["Mg", 0.9458, 0.4347, 0.753], ["O", 0.2807, 0.9982, 0.9543], ["Mg", 0.8873, 0.8751, 0.9271], ["Mg", 0.6158, 0.1117, 0.8735], ["O", 0.2209, 0.7602, 0.8915], ["N", 0.2696, 0.2642, 0.4754], ["Mg", 0.5391, 0.6987, 0.5873], ["Mg", 0.6002, 0.5583, 0.8566], ["Mg", 0.1236, 0.6544, 0.9293], ["Mg", 0.9497, 0.7536, 0.6636], ["Mg", 0.1763, 0.6674, 0.7437], ["O", 0.5774, 0.6599, 0.7039], ["O", 0.6149, 0.6299, 0.4287], ["Mg", 0.5643, 0.8861, 0.8381], ["O", 0.4919, 0.4352, 0.8868], ["O", 0.6349, 0.1353, 0.6562], ["O", 0.5031, 0.2076, 0.8294], ["Mg", 0.3823, 0.8422, 0.9033], ["Mg", 0.7565, 0.8732, 0.5863], ["O", 0.8296, 0.6261, 0.6545], ["O", 0.5385, 0.5192, 0.7956], ["Mg", 0.9228, 0.2811, 0.5696], ["O", 0.1298, 0.1243, 0.9926], ["O", 0.2524, 0.4882, 0.53], ["Mg", 0.3615, 0.3446, 0.9249], ["N", 0.2581, 0.4946, 0.9419], ["O", 0.7227, 0.8863, 0.7152], ["N", 0.7861, 0.5127, 0.8501], ["N", 0.8759, 0.737, 0.5529], ["Mg", 0.2101, 0.3738, 0.7082], ["O", 0.5244, 0.0219, 0.4689], ["O", 0.7195, 0.9691, 0.5351], ["Mg", 0.3227, 0.8173, 0.4929], ["O", 0.2878, 0.0237, 0.7569], ["O", 0.8641, 0.1115, 0.7095], ["O", 0.0168, 0.5435, 0.8989], ["Mg", 0.2912, 0.0708, 0.6986], ["O", 0.0502, 0.2986, 0.7338], ["Mg", 0.3943, 0.1297, 0.4939], ["O", 0.7034, 0.4947, 0.5114], ["Mg", 0.9267, 0.6864, 0.7633], ["Mg", 0.3551, 0.8573, 0.7466], ["O", 0.5832, 0.4049, 0.698], ["O", 0.9132, 0.4651, 0.5784], ["O", 0.5687, 0.1525, 0.7423], ["Mg", 0.8667, 0.9351, 0.8204], ["N", 0.7458, 0.2152, 0.4691], ["N", 0.6031, 0.8349, 0.6236], ["Mg", 0.3794, 0.1862, 0.767], ["Mg", 0.1448, 0.1141, 0.9298], ["Mg", 0.214, 0.4579, 0.7929], ["O", 0.4895, 0.4739, 0.4619], ["Mg", 0.6143, 0.7476, 0.922], ["Mg", 0.9094, 0.9379, 0.7334], ["Mg", 0.1107, 0.9082, 0.8785], ["N", 0.4765, 0.738, 0.5274], ["N", 0.3822, 0.8559, 0.4336], ["O", 0.0008, 0.528, 0.4753], ["Mg", 0.8402, 0.5627, 0.9127], ["O", 0.7869, 0.9962, 0.9561], ["Mg", 0.429, 0.381, 0.8308], ["Mg", 0.759, 0.011, 0.6717], ["O", 0.2837, 0.7491, 0.6998], ["Mg", 0.1519, 0.8601, 0.6809], ["Mg", 0.4686, 0.0373, 0.9477]]}, "definitions": "The barrier for holes is the channel's valence edge less the insulator's, and that for electrons is the insulator's conduction edge less the channel's. By our own rule, the glass's valence edge passes over one filled level for every 20 anions, which in oxides usually puts it 0.2 to 0.7 eV under the highest, and with nitrogen can put it further. Its conduction edge passes over up to as many empty levels that are spread over fewer than ten atoms.", "run_times": ["r²SCAN and HSE06 on the channel's crystal in our DFT code (8 atoms): 26 s on 16 vCPUs (Intel Xeon).", "melt, quench and vibrations of the glass with PET-MAD, 6 runs (136 atoms): 2,658 to 3,147 s each on 4 vCPUs (AMD EPYC).", "r²SCAN relaxation of the glass in our DFT code, 6 runs (136 atoms): 67 to 724 s each on 16 vCPUs (AMD EPYC, Intel Xeon).", "levels of the glass in our DFT code, once with HSE06 and twice with dielectric-dependent PBE0, 6 runs (136 atoms): 313 to 885 s each on 16 vCPUs (AMD EPYC, Intel Xeon).", "melt and quench of the insulator on the channel with PET-MAD, 10 runs (255 atoms): 695 to 2,372 s each on 16 vCPUs (AMD EPYC, Intel Xeon).", "r²SCAN relaxation of the stack in our DFT code, 10 runs (255 atoms): 102 to 274 s each on 16 vCPUs (AMD EPYC, Intel Xeon)."]}